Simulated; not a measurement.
{"formula": "PbZr(PO4)2", "space_group": "C2/m", "property": "spin–orbit splittings at the band edges", "method": {"name": "r²SCAN with spin–orbit coupling", "program": "dft", "known_error": "In our tests on 11 semiconductors with no atom heavier than tellurium, r²SCAN's split-off energies were typically 5% under the measured ones (in Carrier and Wei, arXiv:cond-mat/0403409), while its gaps are usually too narrow, and its spin splittings have had only one test against measurement (Sakano et al., arXiv:1205.3005)."}, "notes": ["The bands, and so the gap, were made self-consistent with spin–orbit coupling, with no atom moved.", "The crystal has an inversion, which with time reversal keeps every level twofold, so no band's spins are split.", "Coordinates of k are in the reciprocal axes of the conventional cell.", "The remaining notes are on the crystal's structure and ground state.", "The gap in r²SCAN is typically 20 to 30% too narrow, by our tests.", "With spin–orbit coupling a gap in r²SCAN is usually too narrow, so it needn't be nearer the real one than the gap without."], "values": {"r²SCAN_gap_without_the_coupling_eV": 4.68, "r²SCAN_gap_with_the_coupling_eV": 4.33, "valence_top_at": "zone-boundary point k = (0.5, 0.5, −0.5)", "conduction_bottom_at": "zone-boundary point k = (0, 0, 0.5)", "valence_spin_splitting_meV": 0, "valence_spin_splitting_coefficient_α_eV_Å": 0, "conduction_spin_splitting_meV": 0, "conduction_spin_splitting_coefficient_α_eV_Å": 0}, "structure": {"cell": {"a": 8.405, "b": 5.359, "c": 7.577, "beta": 91.63}, "sites": [["Pb", "2a", 0, 0, 0], ["Zr", "2c", 0, 0, 0.5], ["P", "4i", 0.3603, 0, 0.7295], ["O", "4i", 0.2324, 0, 0.5807], ["O", "4i", 0.2968, 0, 0.9133], ["O", "8j", 0.0348, 0.2646, 0.299]], "relaxed_in": "r²SCAN", "starting_structure": "a calculated one, made by putting other elements into a structure from the Materials Project or the Crystallography Open Database and relaxing it with the learned potential PET-OMat"}, "ground_state": {"method": "r²SCAN", "program": "dft", "energy_above_hull_meV_per_atom": 19, "magnetic_order": "none"}, "notes_on_the_results": {"notes": ["Without the coupling, neither edge is a threefold level that lies clear of the other bands, so no split-off energy is given.", "The remaining notes are on the crystal's structure and ground state.", "Another structure of this formula, one built by analogy with a form of PbSnP₂O₈, in space group P2_1/c, lies 19 meV per atom below the crystal."]}, "run_times": {"this_property": ["r²SCAN+SOC single point with band energies (12 atoms, 48 k-points, with a search for the band edges over many further k-points): 14 s on 16 vCPUs (Intel Xeon)."]}}